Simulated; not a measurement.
{"material": "ScGa₂ on AlGaN₂(0001)", "family": "contacts to nitride semiconductors", "design": {"semiconductor": "AlGaN2", "face": "(0001)", "contact": "ScGa2"}, "name": "ScGa₂ on AlGaN₂(0001)", "semiconductor": "AlGaN2", "semiconductor_face": "(0001)", "contact": "ScGa2", "contact_structure": "relaxed from COD 1523235", "contact_space_group": "Imma", "spin": "none, so any magnetic order is left out", "terminating_element": null, "segregated_element": null, "method": "Periodic cells of alternating semiconductor and contact, each with two interfaces and its own orientation of the contact, which takes the strain. The learned potential PET-MAD chose each cell's endings and arrangement. Our DFT code then relaxed all but the semiconductor's middle in r²SCAN (PAW, 480 eV). A barrier joins r²SCAN's Fermi level to the bulk's HSE06 band edges through the electrostatic potential in that middle, with spin–orbit coupling in the valence edge. It is the named face's, and the interface energy is the mean of that face's and the opposite one's. The interface energy is against the bulk semiconductor and the strained contact, whose strain energy is the learned potential's, at the chemical potentials given, which are in the middle of any range that is left free, and against the pure element for any added atoms. That with no reservoir has each cell at the potentials that favour it least, of those that the two crystals allow with the difference between the two mixed elements held as given. A relaxation has settled once its forces are under 0.12 eV/Å and the next step promises under 0.03 eV, or once they are under 0.35 eV/Å and two steps have gained under 0.03 eV.", "check_against_measurements": {"summary": "This method failed its comparison with measurements on such contacts. Against published electron barriers of 13 contacts on GaN and AlN, it was 1.16 eV off (root mean square), though studies of n-type and p-type layers differ by more than that among themselves. Within one study, the difference between two contacts was 1.00 eV off, which is worse than the 0.42 eV of predicting none. AlGaN₂, BN, most compounds and interface energies are unchecked. That comparison came before the search was made to favour stoichiometric faces, and a rerun of most of its cases was still worse than predicting none. The calculated gaps of GaN and AlN are 3.15 and 5.61 eV, against a measured 3.43 (Liu et al., MRS Proceedings) and 6.02 (Physical Review B 82, 075208, 2010). So these values are this method's, and aren't known to be a real contact's.", "properties": {}}, "notes": ["across this face the ordered alloy is a stack of pure planes, and each face is tried with only three of its four endings, so which parent compound's layer the contact meets, and a surplus of up to a plane, needn't be a preference", "on this polar face the barrier is rough, as the potential's slope in the semiconductor's middle is followed in a straight line to the face", "every interface is clean and at 0 K; the search lets the outer 3 to 4 Å of each crystal mix, which for a reactive metal can take up most or all of the contact, as that may be only 11 Å thick", "the search is short and can miss the lowest arrangement, and the barriers have no image lowering or band bending", "the k-mesh is shifted to leave out the zone's centre, so states at a band's very edge aren't sampled; a negative barrier means that the Fermi level lies in the band, and its size is rough", "VASP supplied the band edges' small steps from the k-mesh to the true extrema, and the spin–orbit shift", "the two mixed elements' chemical potentials differ as the energies of formation of AlN and GaN do, or as nearly as the contact allows", "in choosing the cells, any more or less N than a stoichiometric face has was priced at whichever end of the semiconductor's range of chemical potentials favours it least", "AlGaN₂ is an ordered crystal, which stands for the alloy with equal parts", "the search could add or remove outer atoms, so the element that meets the contact needn't be the one that usually ends this face"], "caution": "Some of these results are doubtful; see the notes after them.", "electron_barrier_eV": 1.71, "hole_barrier_eV": 2.47, "hse06_band_gap_eV": 4.18, "interface_energy_J_per_m2": 0.55, "interface_energy_with_no_reservoir_J_per_m2": 1.19, "values_are": "means over the cells", "cells_without_a_result": 0, "barrier_standard_error_eV": 0.14, "barrier_standard_error_is": "from the 0.27 eV by which such a contact's cells usually scatter", "chemical_potentials_against_the_elements_eV": {"Al": -2.44, "Ga": -0.48, "N": -0.81, "Sc": -0.96}, "cells": [{"contact_face": "(101)", "contact_strains_percent": [4.6, -2.0], "area_angstrom2": 60.0, "formula": "Al28Ga57N63Sc17", "electron_barrier_eV": 1.83, "hole_barrier_eV": 2.35, "interface_energy_J_per_m2": 0.41, "rough_electron_barrier_at_the_opposite_face_eV": 1.36, "k_mesh": [6, 2, 1], "largest_force_eV_per_angstrom": 0.113, "relaxation_settled": true, "thickest_mixed_layer_angstrom": 2.4, "contact_atoms": 41, "contact_atoms_over_3.6_angstrom_from_the_semiconductors": 21, "structure_from_the_learned_potential": {"lattice_angstrom": [[0.0, 5.448, 0.0], [-11.009, -2.724, 0.0], [4.196, 3.098, 35.501]], "species": ["Ga", "Ga", "Ga", "Ga", "Ga", "Ga", "Ga", "Ga", "Sc", "Sc", "Sc", "Sc", "N", "N", "N", "N", "N", "N", "N", "Sc", "Ga", "Ga", "Ga", "Ga", "Ga", "Ga", "N", "N", "N", "N", "N", "N", "N", "Al", "Al", "Al", "Al", "Al", "Al", "Al", "N", "N", "N", "N", "N", "N", "N", "Ga", "Ga", "Ga", "Ga", "Ga", "Ga", "Ga", "N", "N", "N", "N", "N", "N", "N", "Al", "Al", "Al", "Al", "Al", "Al", "Al", "N", "N", "N", "N", "N", "N", "N", "Ga", "Ga", "Ga", "Ga", "Ga", "Ga", "Ga", "N", "N", "N", "N", "N", "N", "N", "Al", "Al", "Al", "Al", "Al", "Al", "Al", "N", "N", "N", "N", "N", "N", "N", "Ga", "Ga", "Ga", "Ga", "Ga", "Ga", "Ga", "Al", "Al", "N", "N", "N", "N", "N", "N", "N", "Al", "Al", "Al", "Al", "Al", "N", "N", "Ga", "Ga", "N", "N", "Ga", "N", "Sc", "Ga", "N", "Ga", "N", "Sc", "Sc", "Sc", "Ga", "Ga", "Ga", "Ga", "Ga", "Ga", "Ga", "Ga", "Ga", "Sc", "Sc", "Sc", "Sc", "Ga", "Ga", "Ga", "Ga", "Ga", "Ga", "Ga", "Ga", "Sc", "Sc", "Sc", "Sc"], "cartesian_positions_angstrom": [[-7.63, 2.998, -14.791], [-5.422, -0.745, -14.745], [-2.162, 1.69, -14.667], [-10.821, 0.602, -14.642], [-1.486, 4.904, -13.562], [-8.908, -0.739, -13.546], [-3.601, 3.434, -13.518], [-6.857, 0.942, -13.521], [-4.052, 0.685, -12.419], [-9.3, 1.914, -12.309], [-0.447, 1.741, -12.21], [-6.23, 3.498, -11.994], [-10.751, -2.519, -10.733], [-7.846, 2.701, -10.669], [-1.523, 2.549, -10.606], [-6.278, -0.18, -10.643], [-3.309, 0.054, -10.583], [-4.809, 2.636, -10.615], [-9.503, 0.195, -10.548], [-1.517, 4.581, -10.215], [-7.966, -0.871, -9.958], [-6.327, 1.636, -9.898], [-3.165, 1.835, -9.868], [-4.719, -0.982, -9.81], [-9.405, 1.919, -9.703], [-10.916, -0.826, -9.693], [-1.55, 4.554, -7.976], [-7.882, -0.91, -7.958], [-6.309, 1.778, -7.943], [-3.15, 1.823, -7.925], [-4.72, -0.938, -7.892], [-9.433, 1.844, -7.822], [-10.996, -0.896, -7.817], [-3.12, -0.011, -7.351], [-1.59, 2.766, -7.323], [-6.301, -0.024, -7.326], [-4.729, 2.693, -7.322], [-7.841, 2.74, -7.305], [-0.035, 5.445, -7.272], [-9.412, 0.005, -7.268], [-9.427, 0.004, -5.408], [-6.294, -0.005, -5.447], [-7.852, 2.731, -5.432], [-3.147, -0.001, -5.457], [-4.725, 2.714, -5.443], [-0.008, 0.002, -5.406], [-1.582, 2.731, -5.439], [-11.017, -0.899, -4.75], [-7.856, -0.907, -4.741], [-9.433, 1.827, -4.747], [-4.715, -0.912, -4.766], [-6.289, 1.809, -4.752], [-1.584, 4.542, -4.75], [-3.148, 1.811, -4.761], [-11.009, -0.908, -2.798], [-7.864, -0.908, -2.798], [-9.436, 1.816, -2.798], [-4.718, -0.908, -2.798], [-6.291, 1.816, -2.798], [-1.573, 4.54, -2.798], [-3.145, 1.816, -2.798], [-9.436, 0.0, -2.226], [-6.291, 0.0, -2.226], [-7.864, 2.724, -2.226], [-3.145, 0.0, -2.226], [-4.718, 2.724, -2.226], [0.0, 0.0, -2.226], [-1.573, 2.724, -2.226], [-9.436, 0.0, -0.334], [-6.291, 0.0, -0.334], [-7.864, 2.724, -0.334], [-3.145, 0.0, -0.334], [-4.718, 2.724, -0.334], [0.0, 0.0, -0.334], [-1.573, 2.724, -0.334], [-11.009, -0.908, 0.334], [-7.864, -0.908, 0.334], [-9.436, 1.816, 0.334], [-4.718, -0.908, 0.334], [-6.291, 1.816, 0.334], [-1.573, 4.54, 0.334], [-3.145, 1.816, 0.334], [-11.009, -0.908, 2.3], [-7.864, -0.908, 2.3], [-9.436, 1.816, 2.3], [-4.718, -0.908, 2.3], [-6.291, 1.816, 2.3], [-1.573, 4.54, 2.3], [-3.145, 1.816, 2.3], [-9.436, 0.0, 2.872], [-6.291, 0.0, 2.872], [-7.864, 2.724, 2.872], [-3.145, 0.0, 2.872], [-4.718, 2.724, 2.872], [0.0, 0.0, 2.872], [-1.573, 2.724, 2.872], [-9.425, 0.004, 4.782], [-6.322, -0.004, 4.77], [-7.891, 2.737, 4.781], [-3.138, -0.004, 4.762], [-4.726, 2.723, 4.852], [0.016, -0.001, 4.776], [-1.547, 2.719, 4.771], [-10.977, -0.917, 5.434], [-7.886, -0.914, 5.472], [-9.441, 1.803, 5.463], [-4.733, -0.849, 5.367], [-6.361, 1.8, 5.385], [-1.55, 4.539, 5.398], [-3.094, 1.802, 5.366], [-4.732, 2.734, 7.444], [-9.44, -0.012, 8.065], [-1.563, 4.544, 7.344], [-6.314, 1.822, 7.393], [-9.419, 1.791, 7.46], [-3.141, 1.811, 7.395], [-4.744, -0.878, 7.371], [-10.98, -0.923, 7.414], [-7.865, -0.909, 7.469], [-3.131, -0.033, 7.908], [-1.538, 2.74, 7.907], [-11.004, 2.705, 7.969], [-6.309, 0.028, 8.002], [-7.866, 2.723, 8.05], [-3.14, -0.105, 9.758], [-1.512, 2.762, 9.751], [-11.118, -0.978, 10.556], [-4.741, -0.678, 10.568], [-11.036, 2.687, 9.862], [-6.312, 0.093, 9.885], [-7.792, -0.922, 10.636], [-7.877, 2.734, 9.948], [-3.076, 1.766, 10.54], [-1.579, 4.496, 10.592], [-9.451, -0.019, 10.077], [-9.487, 1.875, 10.655], [-4.736, 2.932, 10.932], [-6.448, 1.803, 11.129], [-9.63, -0.326, 12.819], [-4.032, 3.381, 12.902], [-1.669, 1.38, 12.881], [-1.043, 3.938, 13.174], [-6.907, -1.048, 13.247], [-9.503, 2.34, 13.276], [-4.533, 0.612, 13.264], [-5.912, 2.362, 14.604], [-7.961, 0.761, 14.719], [-0.105, 1.042, 14.767], [-2.698, -0.503, 14.771], [-2.951, 2.21, 15.694], [-8.447, -1.932, 15.741], [-5.236, -0.538, 16.054], [-10.625, 0.88, 16.055], [-5.562, 2.204, 17.111], [-0.035, 0.822, 17.201], [-7.756, 0.528, 17.21], [-2.219, 4.69, 17.168], [-1.494, 2.529, 18.261], [-6.971, -1.604, 18.358], [-3.764, 0.85, 18.252], [-9.203, 2.211, 18.333], [-4.073, 3.582, 19.236], [-9.608, -0.503, 19.26], [-6.327, 0.957, 19.789], [-0.821, 5.058, 19.774]]}, "structure_relaxed_in_r2scan": {"lattice_angstrom": [[0.0, 5.448, 0.0], [-11.009, -2.724, 0.0], [4.326, 3.529, 35.489]], "species": ["Ga", "Ga", "Ga", "Ga", "Ga", "Ga", "Ga", "Ga", "Sc", "Sc", "Sc", "Sc", "N", "N", "N", "N", "N", "N", "N", "Sc", "Ga", "Ga", "Ga", "Ga", "Ga", "Ga", "N", "N", "N", "N", "N", "N", "N", "Al", "Al", "Al", "Al", "Al", "Al", "Al", "N", "N", "N", "N", "N", "N", "N", "Ga", "Ga", "Ga", "Ga", "Ga", "Ga", "Ga", "N", "N", "N", "N", "N", "N", "N", "Al", "Al", "Al", "Al", "Al", "Al", "Al", "N", "N", "N", "N", "N", "N", "N", "Ga", "Ga", "Ga", "Ga", "Ga", "Ga", "Ga", "N", "N", "N", "N", "N", "N", "N", "Al", "Al", "Al", "Al", "Al", "Al", "Al", "N", "N", "N", "N", "N", "N", "N", "Ga", "Ga", "Ga", "Ga", "Ga", "Ga", "Ga", "Al", "Al", "N", "N", "N", "N", "N", "N", "N", "Al", "Al", "Al", "Al", "Al", "N", "N", "Ga", "Ga", "N", "N", "Ga", "N", "Sc", "Ga", "N", "Ga", "N", "Sc", "Sc", "Sc", "Ga", "Ga", "Ga", "Ga", "Ga", "Ga", "Ga", "Ga", "Ga", "Sc", "Sc", "Sc", "Sc", "Ga", "Ga", "Ga", "Ga", "Ga", "Ga", "Ga", "Ga", "Sc", "Sc", "Sc", "Sc"], "cartesian_positions_angstrom": [[-7.594, 2.991, -14.792], [-5.447, -0.802, -14.802], [-2.122, 1.661, -14.688], [-10.836, 0.619, -14.634], [-1.48, 4.877, -13.5], [-8.914, -0.756, -13.549], [-3.613, 3.405, -13.557], [-6.828, 0.892, -13.541], [-3.963, 0.605, -12.478], [-9.276, 1.936, -12.345], [-0.448, 1.718, -12.23], [-6.227, 3.525, -12.0], [-10.731, -2.528, -10.713], [-7.833, 2.701, -10.654], [-1.515, 2.534, -10.592], [-6.29, -0.163, -10.589], [-3.325, 0.051, -10.564], [-4.81, 2.667, -10.57], [-9.496, 0.18, -10.514], [-1.516, 4.582, -10.291], [-7.966, -0.877, -9.947], [-6.318, 1.653, -9.893], [-3.171, 1.84, -9.884], [-4.73, -0.973, -9.795], [-9.399, 1.909, -9.712], [-10.916, -0.836, -9.696], [-1.55, 4.555, -7.988], [-7.881, -0.914, -7.93], [-6.311, 1.784, -7.919], [-3.149, 1.825, -7.918], [-4.719, -0.933, -7.864], [-9.432, 1.843, -7.814], [-11.0, -0.9, -7.808], [-3.114, -0.008, -7.364], [-1.59, 2.769, -7.342], [-6.301, -0.022, -7.325], [-4.726, 2.695, -7.324], [-7.845, 2.738, -7.3], [-0.036, 5.442, -7.287], [-9.416, 0.004, -7.275], [-9.428, 0.003, -5.4], [-6.293, -0.006, -5.431], [-7.853, 2.729, -5.416], [-3.143, -0.001, -5.451], [-4.723, 2.712, -5.431], [-0.007, -0.0, -5.404], [-1.58, 2.732, -5.437], [-11.018, -0.901, -4.76], [-7.857, -0.908, -4.745], [-9.435, 1.825, -4.752], [-4.712, -0.912, -4.773], [-6.287, 1.808, -4.754], [-1.583, 4.54, -4.755], [-3.144, 1.81, -4.768], [-11.009, -0.908, -2.798], [-7.864, -0.908, -2.798], [-9.436, 1.816, -2.798], [-4.718, -0.908, -2.798], [-6.291, 1.816, -2.798], [-1.573, 4.54, -2.798], [-3.145, 1.816, -2.798], [-9.436, 0.0, -2.226], [-6.291, 0.0, -2.226], [-7.864, 2.724, -2.226], [-3.145, 0.0, -2.226], [-4.718, 2.724, -2.226], [0.0, 0.0, -2.226], [-1.573, 2.724, -2.226], [-9.436, 0.0, -0.334], [-6.291, 0.0, -0.334], [-7.864, 2.724, -0.334], [-3.145, 0.0, -0.334], [-4.718, 2.724, -0.334], [0.0, 0.0, -0.334], [-1.573, 2.724, -0.334], [-11.009, -0.908, 0.334], [-7.864, -0.908, 0.334], [-9.436, 1.816, 0.334], [-4.718, -0.908, 0.334], [-6.291, 1.816, 0.334], [-1.573, 4.54, 0.334], [-3.145, 1.816, 0.334], [-11.009, -0.908, 2.3], [-7.864, -0.908, 2.3], [-9.436, 1.816, 2.3], [-4.718, -0.908, 2.3], [-6.291, 1.816, 2.3], [-1.573, 4.54, 2.3], [-3.145, 1.816, 2.3], [-9.436, 0.0, 2.872], [-6.291, 0.0, 2.872], [-7.864, 2.724, 2.872], [-3.145, 0.0, 2.872], [-4.718, 2.724, 2.872], [0.0, 0.0, 2.872], [-1.573, 2.724, 2.872], [-9.433, 0.009, 4.769], [-6.303, 0.001, 4.763], [-7.876, 2.735, 4.772], [-3.145, 0.003, 4.754], [-4.72, 2.723, 4.755], [0.017, 0.007, 4.771], [-1.561, 2.722, 4.765], [-10.991, -0.902, 5.443], [-7.875, -0.9, 5.455], [-9.431, 1.811, 5.461], [-4.723, -0.905, 5.409], [-6.301, 1.823, 5.416], [-1.564, 4.548, 5.407], [-3.145, 1.82, 5.414], [-4.733, 2.73, 7.931], [-9.435, 0.008, 8.077], [-1.556, 4.55, 7.351], [-6.304, 1.827, 7.359], [-9.435, 1.806, 7.45], [-3.146, 1.818, 7.371], [-4.724, -0.9, 7.354], [-10.98, -0.896, 7.418], [-7.883, -0.897, 7.434], [-3.141, -0.017, 7.918], [-1.568, 2.74, 7.922], [-11.013, 2.73, 7.975], [-6.285, 0.02, 7.947], [-7.852, 2.73, 8.0], [-3.125, -0.08, 9.784], [-1.542, 2.765, 9.775], [-11.146, -0.938, 10.592], [-4.744, -0.934, 10.54], [-11.023, 2.734, 9.865], [-6.268, 0.035, 9.807], [-7.737, -0.889, 10.6], [-7.876, 2.768, 9.886], [-3.15, 1.766, 10.591], [-1.57, 4.515, 10.571], [-9.451, 0.023, 10.146], [-9.446, 1.968, 10.653], [-4.781, 2.697, 9.782], [-6.283, 1.836, 10.827], [-9.473, -0.124, 12.709], [-3.763, 3.876, 13.023], [-1.468, 1.922, 13.005], [-0.856, 4.425, 13.134], [-6.659, -0.846, 13.084], [-9.208, 2.573, 13.233], [-4.418, 1.123, 13.275], [-5.701, 2.781, 14.663], [-7.702, 1.024, 14.574], [0.17, 1.225, 14.736], [-2.466, 0.006, 14.781], [-2.859, 2.709, 15.766], [-8.24, -1.589, 15.76], [-5.077, -0.065, 15.942], [-10.445, 1.194, 15.959], [-5.478, 2.701, 17.148], [0.113, 1.226, 17.18], [-7.68, 0.957, 17.101], [-2.113, 5.167, 17.19], [-1.31, 2.993, 18.186], [-6.831, -1.085, 18.364], [-3.676, 1.314, 18.243], [-9.052, 2.629, 18.315], [-3.933, 4.044, 19.22], [-9.473, -0.085, 19.246], [-6.187, 1.405, 19.777], [-0.661, 5.441, 19.776]]}}, {"contact_face": "(011)", "contact_strains_percent": [4.1, -1.9], "area_angstrom2": 42.8, "formula": "Al20Ga51N46Sc14", "electron_barrier_eV": 1.53, "hole_barrier_eV": 2.65, "interface_energy_J_per_m2": 0.71, "rough_electron_barrier_at_the_opposite_face_eV": 1.67, "k_mesh": [6, 4, 1], "largest_force_eV_per_angstrom": 0.068, "relaxation_settled": true, "thickest_mixed_layer_angstrom": 2.2, "contact_atoms": 40, "contact_atoms_over_3.6_angstrom_from_the_semiconductors": 24, "structure_from_the_learned_potential": {"lattice_angstrom": [[0.0, 5.448, 0.0], [-7.864, -2.724, 0.0], [-3.509, 1.008, 40.375]], "species": ["Ga", "Sc", "Sc", "Ga", "N", "Sc", "Sc", "Ga", "Ga", "Ga", "N", "N", "N", "N", "N", "Ga", "Ga", "Ga", "Ga", "Ga", "N", "N", "N", "N", "N", "Al", "Al", "Al", "Al", "Al", "N", "N", "N", "N", "N", "Ga", "Ga", "Ga", "Ga", "Ga", "N", "N", "N", "N", "N", "Al", "Al", "Al", "Al", "Al", "N", "N", "N", "N", "N", "Ga", "Ga", "Ga", "Ga", "Ga", "N", "N", "N", "N", "N", "Al", "Al", "Al", "Al", "Al", "N", "N", "N", "N", "N", "Ga", "Ga", "Ga", "Ga", "Ga", "Al", "N", "N", "N", "N", "N", "Al", "Al", "Al", "Al", "N", "Ga", "N", "N", "Ga", "N", "Ga", "Ga", "N", "Sc", "Sc", "Ga", "Ga", "Ga", "Ga", "Ga", "Ga", "Sc", "Sc", "Ga", "Ga", "Sc", "Sc", "Ga", "Ga", "Ga", "Ga", "Ga", "Ga", "Ga", "Ga", "Sc", "Sc", "Sc", "Sc", "Ga", "Ga", "Ga", "Ga", "Ga", "Ga"], "cartesian_positions_angstrom": [[-5.008, 0.722, -15.087], [-0.091, 4.292, -14.86], [-3.651, 3.171, -14.704], [-0.822, 1.489, -14.301], [-4.571, -1.184, -13.225], [-3.067, 0.138, -12.69], [-6.316, -0.28, -12.668], [-1.554, 3.126, -12.551], [-7.648, 2.46, -12.377], [-4.894, 2.462, -12.367], [-3.137, 0.016, -10.581], [-6.292, -0.007, -10.571], [-1.564, 2.738, -10.57], [-0.004, 5.436, -10.458], [-4.734, 2.719, -10.44], [-4.707, -0.887, -9.873], [-3.129, 1.817, -9.864], [0.002, 1.826, -9.863], [-1.601, 4.547, -9.842], [-6.292, 1.778, -9.798], [-4.716, -0.902, -7.915], [-3.135, 1.817, -7.912], [-0.003, 1.817, -7.912], [-1.578, 4.537, -7.901], [-6.294, 1.807, -7.871], [-4.712, 2.728, -7.322], [-0.005, 0.0, -7.311], [-3.148, 0.002, -7.315], [-1.571, 2.723, -7.309], [-6.29, -0.009, -7.306], [-6.292, -0.004, -5.426], [-3.148, 0.002, -5.432], [-4.716, 2.726, -5.436], [-0.003, 0.002, -5.43], [-1.573, 2.725, -5.429], [-7.865, -0.908, -4.752], [-4.718, -0.909, -4.754], [-6.29, 1.817, -4.759], [-1.575, 4.542, -4.754], [-3.146, 1.817, -4.755], [-7.864, -0.908, -2.798], [-4.718, -0.908, -2.798], [-6.291, 1.816, -2.798], [-1.573, 4.54, -2.798], [-3.145, 1.816, -2.798], [-6.291, 0.0, -2.226], [-3.145, 0.0, -2.226], [-4.718, 2.724, -2.226], [0.0, 0.0, -2.226], [-1.573, 2.724, -2.226], [-6.291, 0.0, -0.334], [-3.145, 0.0, -0.334], [-4.718, 2.724, -0.334], [0.0, 0.0, -0.334], [-1.573, 2.724, -0.334], [-7.864, -0.908, 0.334], [-4.718, -0.908, 0.334], [-6.291, 1.816, 0.334], [-1.573, 4.54, 0.334], [-3.145, 1.816, 0.334], [-7.864, -0.908, 2.3], [-4.718, -0.908, 2.3], [-6.291, 1.816, 2.3], [-1.573, 4.54, 2.3], [-3.145, 1.816, 2.3], [-6.291, 0.0, 2.872], [-3.145, 0.0, 2.872], [-4.718, 2.724, 2.872], [0.0, 0.0, 2.872], [-1.573, 2.724, 2.872], [-6.291, -0.002, 4.772], [-3.142, 0.005, 4.772], [-4.715, 2.724, 4.779], [-0.012, -0.002, 4.769], [-1.579, 2.733, 4.776], [-7.872, -0.909, 5.41], [-4.71, -0.901, 5.417], [-6.299, 1.82, 5.408], [-1.579, 4.545, 5.442], [-3.14, 1.812, 5.432], [-3.151, 0.003, 8.011], [-0.011, 1.813, 7.372], [-3.129, 1.802, 7.421], [-6.302, 1.82, 7.377], [-4.702, -0.903, 7.399], [-1.582, 4.55, 7.439], [-6.304, -0.008, 7.902], [-4.716, 2.715, 7.903], [-1.557, 2.727, 7.972], [-7.862, -2.709, 7.968], [-6.312, -0.034, 9.77], [-4.82, -0.979, 10.485], [-4.718, 2.699, 9.786], [-1.559, 2.756, 9.879], [-1.529, 4.552, 10.575], [-7.844, -2.718, 9.882], [-6.259, 1.758, 10.452], [-3.151, 1.931, 10.549], [-3.183, 0.015, 10.046], [-7.83, -0.888, 10.845], [-3.433, 0.126, 12.696], [-6.331, 1.371, 12.954], [-2.978, 2.777, 13.06], [-0.936, 4.421, 13.234], [-5.41, 3.692, 12.96], [-1.465, 1.146, 14.561], [-5.408, -0.13, 14.839], [-6.742, 2.87, 15.481], [-2.797, 4.218, 15.582], [0.037, 2.921, 15.467], [-3.737, 1.504, 15.579], [-5.637, 0.255, 17.568], [-1.659, 1.575, 17.539], [-4.539, 2.927, 17.542], [-0.607, 4.269, 17.543], [-2.951, 4.615, 18.486], [-6.894, 3.25, 18.448], [-3.851, 1.314, 19.599], [0.064, 2.656, 19.608], [-2.297, 3.031, 20.53], [-6.218, 1.656, 20.495], [-1.208, 0.252, 20.595], [-5.141, -1.111, 20.544], [-4.068, 1.714, 22.51], [-0.093, 3.026, 22.492], [-2.99, 4.411, 22.588], [-6.894, 2.967, 22.612], [-1.422, 0.725, 23.44], [-5.356, -0.713, 23.349], [-2.331, 2.777, 24.551], [-6.103, 1.323, 24.651]]}, "structure_relaxed_in_r2scan": {"lattice_angstrom": [[0.0, 5.448, 0.0], [-7.864, -2.724, 0.0], [-3.448, 0.966, 40.439]], "species": ["Ga", "Sc", "Sc", "Ga", "N", "Sc", "Sc", "Ga", "Ga", "Ga", "N", "N", "N", "N", "N", "Ga", "Ga", "Ga", "Ga", "Ga", "N", "N", "N", "N", "N", "Al", "Al", "Al", "Al", "Al", "N", "N", "N", "N", "N", "Ga", "Ga", "Ga", "Ga", "Ga", "N", "N", "N", "N", "N", "Al", "Al", "Al", "Al", "Al", "N", "N", "N", "N", "N", "Ga", "Ga", "Ga", "Ga", "Ga", "N", "N", "N", "N", "N", "Al", "Al", "Al", "Al", "Al", "N", "N", "N", "N", "N", "Ga", "Ga", "Ga", "Ga", "Ga", "Al", "N", "N", "N", "N", "N", "Al", "Al", "Al", "Al", "N", "Ga", "N", "N", "Ga", "N", "Ga", "Ga", "N", "Sc", "Sc", "Ga", "Ga", "Ga", "Ga", "Ga", "Ga", "Sc", "Sc", "Ga", "Ga", "Sc", "Sc", "Ga", "Ga", "Ga", "Ga", "Ga", "Ga", "Ga", "Ga", "Sc", "Sc", "Sc", "Sc", "Ga", "Ga", "Ga", "Ga", "Ga", "Ga"], "cartesian_positions_angstrom": [[-5.028, 0.667, -15.104], [-0.099, 4.211, -14.877], [-3.69, 3.136, -14.685], [-0.785, 1.394, -14.211], [-4.591, -1.2, -13.189], [-3.079, 0.108, -12.677], [-6.31, -0.243, -12.649], [-1.565, 3.121, -12.573], [-7.64, 2.432, -12.38], [-4.913, 2.463, -12.335], [-3.135, 0.015, -10.56], [-6.291, -0.004, -10.537], [-1.564, 2.74, -10.578], [-0.001, 5.438, -10.46], [-4.731, 2.722, -10.404], [-4.708, -0.887, -9.866], [-3.123, 1.82, -9.874], [-0.003, 1.826, -9.876], [-1.594, 4.542, -9.852], [-6.296, 1.786, -9.794], [-4.716, -0.899, -7.891], [-3.131, 1.816, -7.9], [-0.004, 1.818, -7.903], [-1.578, 4.537, -7.892], [-6.296, 1.809, -7.854], [-4.71, 2.727, -7.326], [-0.007, 0.002, -7.313], [-3.147, 0.004, -7.316], [-1.57, 2.724, -7.312], [-6.292, -0.009, -7.307], [-6.292, -0.005, -5.417], [-3.145, 0.002, -5.423], [-4.715, 2.724, -5.428], [-0.003, 0.002, -5.421], [-1.571, 2.725, -5.421], [-7.865, -0.908, -4.755], [-4.716, -0.909, -4.76], [-6.29, 1.816, -4.764], [-1.574, 4.541, -4.758], [-3.145, 1.817, -4.759], [-7.864, -0.908, -2.798], [-4.718, -0.908, -2.798], [-6.291, 1.816, -2.798], [-1.573, 4.54, -2.798], [-3.145, 1.816, -2.798], [-6.291, 0.0, -2.226], [-3.145, 0.0, -2.226], [-4.718, 2.724, -2.226], [0.0, 0.0, -2.226], [-1.573, 2.724, -2.226], [-6.291, 0.0, -0.334], [-3.145, 0.0, -0.334], [-4.718, 2.724, -0.334], [0.0, 0.0, -0.334], [-1.573, 2.724, -0.334], [-7.864, -0.908, 0.334], [-4.718, -0.908, 0.334], [-6.291, 1.816, 0.334], [-1.573, 4.54, 0.334], [-3.145, 1.816, 0.334], [-7.864, -0.908, 2.3], [-4.718, -0.908, 2.3], [-6.291, 1.816, 2.3], [-1.573, 4.54, 2.3], [-3.145, 1.816, 2.3], [-6.291, 0.0, 2.872], [-3.145, 0.0, 2.872], [-4.718, 2.724, 2.872], [0.0, 0.0, 2.872], [-1.573, 2.724, 2.872], [-6.286, -0.0, 4.764], [-3.139, 0.005, 4.763], [-4.711, 2.726, 4.773], [-0.007, -0.001, 4.762], [-1.575, 2.735, 4.77], [-7.867, -0.908, 5.412], [-4.706, -0.899, 5.422], [-6.296, 1.821, 5.412], [-1.577, 4.549, 5.444], [-3.136, 1.812, 5.435], [-3.149, 0.009, 8.028], [-0.003, 1.819, 7.36], [-3.127, 1.809, 7.408], [-6.298, 1.824, 7.367], [-4.698, -0.896, 7.387], [-1.58, 4.561, 7.423], [-6.297, -0.003, 7.915], [-4.714, 2.723, 7.91], [-1.551, 2.739, 7.968], [-7.857, -2.705, 7.975], [-6.306, -0.032, 9.77], [-4.821, -0.985, 10.522], [-4.714, 2.708, 9.773], [-1.536, 2.774, 9.849], [-1.513, 4.568, 10.617], [-7.832, -2.707, 9.866], [-6.25, 1.761, 10.489], [-3.132, 1.956, 10.538], [-3.179, 0.028, 10.037], [-7.838, -0.881, 10.827], [-3.442, 0.22, 12.68], [-6.334, 1.431, 12.936], [-2.837, 2.84, 13.0], [-0.905, 4.507, 13.234], [-5.306, 3.674, 13.007], [-1.521, 1.192, 14.56], [-5.481, -0.081, 14.81], [-6.771, 2.833, 15.47], [-2.811, 4.184, 15.57], [0.021, 2.82, 15.632], [-3.766, 1.423, 15.677], [-5.689, 0.235, 17.614], [-1.7, 1.577, 17.568], [-4.577, 2.931, 17.533], [-0.638, 4.302, 17.537], [-2.97, 4.585, 18.508], [-6.91, 3.236, 18.471], [-3.906, 1.28, 19.67], [0.029, 2.598, 19.727], [-2.34, 2.994, 20.565], [-6.271, 1.626, 20.558], [-1.238, 0.213, 20.613], [-5.184, -1.145, 20.588], [-4.08, 1.699, 22.598], [-0.14, 3.014, 22.6], [-3.022, 4.382, 22.61], [-6.903, 2.963, 22.665], [-1.412, 0.637, 23.475], [-5.375, -0.718, 23.41], [-2.29, 2.681, 24.635], [-6.058, 1.287, 24.76]]}}, {"contact_face": "(011)", "contact_strains_percent": [4.1, -1.9], "area_angstrom2": 42.8, "formula": "Al20Ga44N44Sc16", "electron_barrier_eV": 1.83, "hole_barrier_eV": 2.35, "interface_energy_J_per_m2": 0.23, "rough_electron_barrier_at_the_opposite_face_eV": 1.17, "k_mesh": [6, 4, 1], "largest_force_eV_per_angstrom": 0.059, "relaxation_settled": true, "thickest_mixed_layer_angstrom": 0.4, "contact_atoms": 41, "contact_atoms_over_3.6_angstrom_from_the_semiconductors": 28, "structure_from_the_learned_potential": {"lattice_angstrom": [[0.0, 5.448, 0.0], [-7.864, -2.724, 0.0], [0.367, 1.807, 38.698]], "species": ["Ga", "Sc", "Ga", "Sc", "Ga", "Ga", "Ga", "Ga", "Ga", "Sc", "Sc", "N", "N", "N", "N", "N", "Sc", "Ga", "Ga", "Ga", "Ga", "N", "N", "N", "N", "N", "Al", "Al", "Al", "Al", "Al", "N", "N", "N", "N", "N", "Ga", "Ga", "Ga", "Ga", "Ga", "N", "N", "N", "N", "N", "Al", "Al", "Al", "Al", "Al", "N", "N", "N", "N", "N", "Ga", "Ga", "Ga", "Ga", "Ga", "N", "N", "N", "N", "N", "Al", "Al", "Al", "Al", "Al", "N", "N", "N", "N", "N", "Ga", "Ga", "Ga", "Ga", "Ga", "Al", "Al", "N", "N", "N", "N", "N", "Al", "Al", "Al", "N", "N", "Sc", "N", "Sc", "Ga", "Ga", "Sc", "N", "Ga", "Sc", "Ga", "Sc", "Ga", "Ga", "Ga", "Ga", "Ga", "Ga", "Sc", "Sc", "Sc", "Sc", "Ga", "Ga", "Ga", "Ga", "Ga", "Ga", "Ga", "Ga", "Sc", "Sc"], "cartesian_positions_angstrom": [[-2.248, 2.447, -15.601], [-4.966, -1.582, -15.494], [-6.099, 1.165, -15.436], [-1.099, -0.29, -15.43], [-7.85, -0.385, -14.566], [-3.748, 0.804, -14.346], [-6.89, 3.002, -13.589], [-2.689, 3.957, -13.494], [-4.614, 2.604, -12.596], [-1.738, 0.936, -12.095], [0.02, 3.682, -11.959], [-6.475, 0.1, -10.649], [-2.965, 0.114, -10.629], [-1.507, 2.682, -10.636], [-4.708, 2.642, -10.612], [-0.082, 5.401, -10.6], [-4.718, -0.809, -10.113], [-6.286, 1.855, -9.85], [-3.135, 1.865, -9.833], [-7.842, -0.972, -9.811], [-1.613, 4.496, -9.788], [-4.719, -0.893, -7.948], [-6.291, 1.828, -7.917], [-3.14, 1.83, -7.906], [-7.862, -0.928, -7.892], [-1.578, 4.518, -7.877], [-6.272, -0.002, -7.322], [-4.719, 2.758, -7.323], [-3.168, -0.002, -7.314], [0.001, 5.435, -7.293], [-1.569, 2.709, -7.285], [-6.293, 0.003, -5.442], [-3.147, 0.003, -5.437], [-4.72, 2.727, -5.443], [-0.001, -0.002, -5.427], [-1.572, 2.721, -5.421], [-7.859, -0.907, -4.749], [-4.72, -0.906, -4.757], [-6.288, 1.816, -4.753], [-1.577, 4.542, -4.749], [-3.151, 1.817, -4.751], [-7.864, -0.908, -2.798], [-4.718, -0.908, -2.798], [-6.291, 1.816, -2.798], [-1.573, 4.54, -2.798], [-3.145, 1.816, -2.798], [-6.291, 0.0, -2.226], [-3.145, 0.0, -2.226], [-4.718, 2.724, -2.226], [0.0, 0.0, -2.226], [-1.573, 2.724, -2.226], [-6.291, 0.0, -0.334], [-3.145, 0.0, -0.334], [-4.718, 2.724, -0.334], [0.0, 0.0, -0.334], [-1.573, 2.724, -0.334], [-7.864, -0.908, 0.334], [-4.718, -0.908, 0.334], [-6.291, 1.816, 0.334], [-1.573, 4.54, 0.334], [-3.145, 1.816, 0.334], [-7.864, -0.908, 2.3], [-4.718, -0.908, 2.3], [-6.291, 1.816, 2.3], [-1.573, 4.54, 2.3], [-3.145, 1.816, 2.3], [-6.291, 0.0, 2.872], [-3.145, 0.0, 2.872], [-4.718, 2.724, 2.872], [0.0, 0.0, 2.872], [-1.573, 2.724, 2.872], [-6.277, 0.013, 4.793], [-3.158, -0.004, 4.763], [-4.741, 2.726, 4.778], [0.017, -0.007, 4.785], [-1.571, 2.724, 4.836], [-7.822, -0.922, 5.387], [-4.714, -0.917, 5.432], [-6.286, 1.814, 5.469], [-1.58, 4.586, 5.382], [-3.19, 1.801, 5.369], [-4.664, 2.745, 8.018], [-1.581, 2.729, 7.516], [-3.152, 1.808, 7.363], [-4.699, -0.919, 7.396], [-1.597, 4.556, 7.385], [-6.285, 1.814, 7.505], [0.003, 1.803, 7.416], [-6.262, -0.049, 8.002], [-0.045, 5.435, 8.001], [-3.164, 0.018, 8.011], [-6.25, -0.125, 9.856], [-3.195, 0.14, 9.852], [-6.253, 1.815, 10.41], [-0.147, 5.4, 9.865], [-0.025, 1.792, 10.727], [-1.719, 4.781, 10.761], [-3.543, 1.97, 10.649], [-4.62, -0.825, 11.013], [-1.788, 2.86, 10.946], [-2.543, 0.327, 13.141], [-1.734, 3.058, 13.08], [-6.561, -1.0, 13.184], [-5.242, 1.61, 13.391], [-4.216, -1.259, 14.114], [-0.238, 0.041, 14.178], [-3.274, 2.096, 15.372], [-7.233, 0.632, 15.278], [-4.851, 0.336, 16.162], [-0.921, 1.682, 16.227], [-5.98, 3.111, 16.204], [-1.978, 4.459, 16.23], [-3.076, 1.617, 18.215], [-7.006, 0.263, 18.186], [-4.163, -1.045, 18.21], [-0.226, 0.298, 18.274], [-5.724, 2.699, 19.127], [-1.816, 4.032, 19.134], [-4.866, 0.574, 20.279], [-0.897, 1.941, 20.299], [-6.41, -1.14, 21.189], [-2.5, 0.242, 21.123], [-7.503, 1.641, 21.208], [-3.592, 2.973, 21.276]]}, "structure_relaxed_in_r2scan": {"lattice_angstrom": [[0.0, 5.448, 0.0], [-7.864, -2.724, 0.0], [0.541, 2.6, 38.701]], "species": ["Ga", "Sc", "Ga", "Sc", "Ga", "Ga", "Ga", "Ga", "Ga", "Sc", "Sc", "N", "N", "N", "N", "N", "Sc", "Ga", "Ga", "Ga", "Ga", "N", "N", "N", "N", "N", "Al", "Al", "Al", "Al", "Al", "N", "N", "N", "N", "N", "Ga", "Ga", "Ga", "Ga", "Ga", "N", "N", "N", "N", "N", "Al", "Al", "Al", "Al", "Al", "N", "N", "N", "N", "N", "Ga", "Ga", "Ga", "Ga", "Ga", "N", "N", "N", "N", "N", "Al", "Al", "Al", "Al", "Al", "N", "N", "N", "N", "N", "Ga", "Ga", "Ga", "Ga", "Ga", "Al", "Al", "N", "N", "N", "N", "N", "Al", "Al", "Al", "N", "N", "Sc", "N", "Sc", "Ga", "Ga", "Sc", "N", "Ga", "Sc", "Ga", "Sc", "Ga", "Ga", "Ga", "Ga", "Ga", "Ga", "Sc", "Sc", "Sc", "Sc", "Ga", "Ga", "Ga", "Ga", "Ga", "Ga", "Ga", "Ga", "Sc", "Sc"], "cartesian_positions_angstrom": [[-2.262, 2.398, -15.521], [-4.961, -1.643, -15.45], [-6.12, 1.108, -15.423], [-1.123, -0.331, -15.414], [-7.853, -0.446, -14.509], [-3.79, 0.728, -14.336], [-6.898, 2.923, -13.605], [-2.689, 3.938, -13.44], [-4.623, 2.55, -12.605], [-1.756, 0.956, -12.15], [0.008, 3.691, -11.972], [-6.486, 0.101, -10.615], [-2.947, 0.13, -10.592], [-1.511, 2.695, -10.58], [-4.708, 2.624, -10.595], [-0.07, 5.41, -10.562], [-4.713, -0.805, -10.184], [-6.29, 1.858, -9.845], [-3.129, 1.872, -9.825], [-7.855, -0.967, -9.805], [-1.601, 4.506, -9.784], [-4.716, -0.888, -7.963], [-6.292, 1.833, -7.894], [-3.139, 1.836, -7.88], [-7.862, -0.922, -7.865], [-1.576, 4.525, -7.854], [-6.268, -0.0, -7.338], [-4.718, 2.767, -7.336], [-3.169, 0.001, -7.329], [0.001, 5.44, -7.291], [-1.568, 2.715, -7.284], [-6.288, 0.004, -5.436], [-3.148, 0.004, -5.43], [-4.718, 2.732, -5.435], [0.0, -0.001, -5.41], [-1.57, 2.723, -5.405], [-7.856, -0.905, -4.755], [-4.719, -0.904, -4.761], [-6.285, 1.816, -4.76], [-1.578, 4.544, -4.754], [-3.151, 1.818, -4.759], [-7.864, -0.908, -2.798], [-4.718, -0.908, -2.798], [-6.291, 1.816, -2.798], [-1.573, 4.54, -2.798], [-3.145, 1.816, -2.798], [-6.291, 0.0, -2.226], [-3.145, 0.0, -2.226], [-4.718, 2.724, -2.226], [0.0, 0.0, -2.226], [-1.573, 2.724, -2.226], [-6.291, 0.0, -0.334], [-3.145, 0.0, -0.334], [-4.718, 2.724, -0.334], [0.0, 0.0, -0.334], [-1.573, 2.724, -0.334], [-7.864, -0.908, 0.334], [-4.718, -0.908, 0.334], [-6.291, 1.816, 0.334], [-1.573, 4.54, 0.334], [-3.145, 1.816, 0.334], [-7.864, -0.908, 2.3], [-4.718, -0.908, 2.3], [-6.291, 1.816, 2.3], [-1.573, 4.54, 2.3], [-3.145, 1.816, 2.3], [-6.291, 0.0, 2.872], [-3.145, 0.0, 2.872], [-4.718, 2.724, 2.872], [0.0, 0.0, 2.872], [-1.573, 2.724, 2.872], [-6.314, -0.043, 4.767], [-3.166, -0.041, 4.758], [-4.74, 2.683, 4.76], [-0.016, -0.037, 4.768], [-1.59, 2.683, 4.758], [-7.891, -0.949, 5.448], [-4.74, -0.954, 5.428], [-6.31, 1.768, 5.434], [-1.594, 4.494, 5.426], [-3.167, 1.774, 5.421], [-4.758, 2.628, 7.965], [-1.65, 2.65, 7.991], [-3.196, 1.731, 7.371], [-4.755, -1.001, 7.389], [-1.619, 4.452, 7.37], [-6.329, 1.716, 7.405], [-0.061, 1.733, 7.416], [-6.332, -0.116, 7.994], [-0.054, 5.344, 7.969], [-3.178, -0.082, 7.96], [-6.312, -0.226, 9.867], [-3.163, -0.072, 9.821], [-6.344, 1.609, 10.695], [-0.064, 5.259, 9.825], [-0.174, 1.639, 10.69], [-1.639, 4.437, 10.652], [-3.407, 1.739, 10.597], [-4.646, -1.079, 10.729], [-1.794, 2.645, 9.878], [-1.972, 0.464, 12.911], [-1.03, 3.106, 13.505], [-6.165, -0.489, 13.209], [-4.596, 1.733, 13.413], [-3.736, -1.057, 13.766], [0.466, 0.156, 13.476], [-3.027, 2.777, 15.54], [-6.902, 1.356, 15.424], [-4.587, 1.075, 16.287], [-0.708, 2.516, 16.337], [-5.776, 3.902, 16.064], [-1.811, 5.321, 15.987], [-2.819, 2.234, 18.346], [-6.741, 0.868, 18.282], [-3.953, -0.445, 18.174], [-0.005, 0.894, 18.106], [-5.572, 3.389, 19.099], [-1.624, 4.752, 19.078], [-4.69, 1.276, 20.321], [-0.738, 2.678, 20.361], [-6.251, -0.425, 21.194], [-2.327, 0.974, 21.169], [-7.366, 2.377, 21.215], [-3.437, 3.707, 21.268]]}}, {"contact_face": "(101)", "contact_strains_percent": [4.6, -2.0], "area_angstrom2": 60.0, "formula": "Al28Ga58N63Sc15", "electron_barrier_eV": 1.67, "hole_barrier_eV": 2.52, "interface_energy_J_per_m2": 0.86, "rough_electron_barrier_at_the_opposite_face_eV": 1.35, "k_mesh": [6, 2, 1], "largest_force_eV_per_angstrom": 0.086, "relaxation_settled": true, "thickest_mixed_layer_angstrom": 0.0, "contact_atoms": 39, "contact_atoms_over_3.6_angstrom_from_the_semiconductors": 24, "structure_from_the_learned_potential": {"lattice_angstrom": [[0.0, 5.448, 0.0], [-11.009, -2.724, 0.0], [2.491, 2.24, 35.207]], "species": ["Ga", "Ga", "Ga", "Ga", "Ga", "Ga", "Ga", "Ga", "Sc", "Sc", "Sc", "Sc", "N", "N", "N", "N", "N", "N", "N", "Ga", "Ga", "Ga", "Ga", "Ga", "Ga", "Ga", "N", "N", "N", "N", "N", "N", "N", "Al", "Al", "Al", "Al", "Al", "Al", "Al", "N", "N", "N", "N", "N", "N", "N", "Ga", "Ga", "Ga", "Ga", "Ga", "Ga", "Ga", "N", "N", "N", "N", "N", "N", "N", "Al", "Al", "Al", "Al", "Al", "Al", "Al", "N", "N", "N", "N", "N", "N", "N", "Ga", "Ga", "Ga", "Ga", "Ga", "Ga", "Ga", "N", "N", "N", "N", "N", "N", "N", "Al", "Al", "Al", "Al", "Al", "Al", "Al", "N", "N", "N", "N", "N", "N", "N", "Ga", "Ga", "Ga", "Ga", "Ga", "Ga", "Ga", "Al", "Al", "N", "N", "N", "N", "N", "N", "N", "Al", "Al", "Al", "Al", "Al", "Ga", "N", "N", "N", "Ga", "N", "N", "Ga", "Ga", "N", "N", "Ga", "Ga", "Sc", "Sc", "Sc", "Ga", "Ga", "Ga", "Ga", "Ga", "Ga", "Ga", "Ga", "Sc", "Sc", "Sc", "Sc", "Ga", "Ga", "Ga", "Ga", "Ga", "Ga", "Ga", "Ga", "Sc", "Sc", "Sc", "Sc"], "cartesian_positions_angstrom": [[-6.816, -0.27, -14.746], [-9.05, -2.113, -14.74], [-1.335, 3.626, -14.715], [-3.626, 2.06, -14.535], [-1.979, 0.387, -13.554], [-10.882, -0.805, -13.534], [-5.537, 3.452, -13.51], [-7.599, 1.744, -13.389], [-10.577, 1.972, -12.506], [-5.064, 0.785, -12.221], [-8.217, -0.845, -12.146], [-3.033, 3.572, -11.968], [-4.643, 2.588, -10.659], [-6.332, 0.025, -10.608], [-3.251, -0.147, -10.638], [-1.629, 2.73, -10.605], [-10.977, 2.69, -10.551], [-9.353, 0.061, -10.556], [-7.884, 2.929, -10.512], [-10.993, -0.883, -10.02], [-6.36, 1.897, -9.918], [-4.815, -1.012, -9.85], [-3.116, 1.667, -9.853], [-9.364, 1.879, -9.828], [-1.529, 4.538, -9.844], [-7.844, -0.818, -9.621], [0.005, 1.829, -7.982], [-6.295, 1.822, -7.939], [-4.74, -0.936, -7.918], [-3.142, 1.774, -7.923], [-1.576, 4.539, -7.918], [-9.423, 1.832, -7.885], [-7.857, -0.877, -7.762], [-1.562, 2.706, -7.348], [-11.006, -2.697, -7.341], [-4.716, 2.698, -7.324], [-3.15, -0.029, -7.315], [-9.476, 0.021, -7.29], [-7.857, 2.718, -7.274], [-6.27, 0.025, -7.272], [-9.453, 0.006, -5.418], [-6.278, 0.01, -5.41], [-7.859, 2.722, -5.409], [-3.148, -0.009, -5.442], [-4.715, 2.719, -5.446], [-0.006, 0.008, -5.452], [-1.576, 2.72, -5.46], [-11.02, -0.908, -4.75], [-7.868, -0.899, -4.752], [-9.446, 1.824, -4.749], [-4.712, -0.915, -4.747], [-6.284, 1.822, -4.737], [-1.57, 4.535, -4.763], [-3.142, 1.811, -4.76], [-11.009, -0.908, -2.798], [-7.864, -0.908, -2.798], [-9.436, 1.816, -2.798], [-4.718, -0.908, -2.798], [-6.291, 1.816, -2.798], [-1.573, 4.54, -2.798], [-3.145, 1.816, -2.798], [-9.436, 0.0, -2.226], [-6.291, 0.0, -2.226], [-7.864, 2.724, -2.226], [-3.145, 0.0, -2.226], [-4.718, 2.724, -2.226], [0.0, 0.0, -2.226], [-1.573, 2.724, -2.226], [-9.436, 0.0, -0.334], [-6.291, 0.0, -0.334], [-7.864, 2.724, -0.334], [-3.145, 0.0, -0.334], [-4.718, 2.724, -0.334], [0.0, 0.0, -0.334], [-1.573, 2.724, -0.334], [-11.009, -0.908, 0.334], [-7.864, -0.908, 0.334], [-9.436, 1.816, 0.334], [-4.718, -0.908, 0.334], [-6.291, 1.816, 0.334], [-1.573, 4.54, 0.334], [-3.145, 1.816, 0.334], [-11.009, -0.908, 2.3], [-7.864, -0.908, 2.3], [-9.436, 1.816, 2.3], [-4.718, -0.908, 2.3], [-6.291, 1.816, 2.3], [-1.573, 4.54, 2.3], [-3.145, 1.816, 2.3], [-9.436, 0.0, 2.872], [-6.291, 0.0, 2.872], [-7.864, 2.724, 2.872], [-3.145, 0.0, 2.872], [-4.718, 2.724, 2.872], [0.0, 0.0, 2.872], [-1.573, 2.724, 2.872], [-9.446, 0.008, 4.768], [-6.289, -0.005, 4.775], [-7.878, 2.727, 4.767], [-3.14, -0.002, 4.773], [-4.704, 2.726, 4.765], [-0.003, 0.003, 4.784], [-1.572, 2.724, 4.783], [-11.005, -0.904, 5.438], [-7.881, -0.902, 5.409], [-9.443, 1.814, 5.436], [-4.706, -0.911, 5.419], [-6.289, 1.83, 5.379], [-1.573, 4.539, 5.439], [-3.141, 1.807, 5.431], [-3.136, -0.02, 7.995], [-9.443, 0.014, 8.011], [-6.286, 1.84, 7.325], [-7.89, -0.893, 7.383], [-3.144, 1.786, 7.418], [-1.572, 4.533, 7.431], [-9.439, 1.818, 7.427], [-4.706, -0.919, 7.41], [-10.998, -0.898, 7.422], [-6.302, 0.032, 7.84], [-4.721, 2.696, 7.944], [-7.844, 2.732, 7.916], [-1.575, 2.705, 7.967], [-0.005, 5.464, 7.971], [-4.865, -0.921, 10.332], [-6.321, 0.078, 9.692], [-7.815, 2.757, 9.801], [-4.718, 2.682, 9.86], [-11.066, -0.902, 10.688], [-1.588, 2.672, 9.854], [-0.024, 5.488, 9.877], [-7.784, -0.901, 10.424], [-9.418, 1.984, 10.525], [-9.426, 0.054, 10.017], [-3.152, -0.059, 9.998], [-3.14, 1.807, 10.613], [-1.491, 4.461, 10.577], [-6.3, 1.784, 10.846], [-3.502, -0.857, 12.653], [-9.213, 0.122, 12.609], [-6.451, -0.714, 12.838], [-9.103, 2.829, 13.001], [-0.908, 3.592, 13.012], [-3.123, 1.874, 13.211], [-5.236, 3.039, 14.31], [-7.318, 1.375, 14.244], [-10.824, -1.054, 14.476], [-1.859, 0.14, 14.585], [-4.762, 0.38, 15.403], [-10.271, 1.625, 15.424], [-2.58, 3.084, 15.809], [-8.116, -1.091, 15.739], [-2.211, 0.38, 17.013], [-7.691, 1.65, 16.771], [-0.056, 1.998, 16.982], [-5.501, 3.362, 16.796], [-6.276, 0.006, 17.983], [-0.78, 4.138, 18.162], [-4.092, 1.716, 18.0], [-9.53, -2.443, 17.976], [-3.71, 4.436, 19.014], [-9.138, 0.268, 18.949], [-1.455, 1.595, 19.601], [-6.94, 2.882, 19.432]]}, "structure_relaxed_in_r2scan": {"lattice_angstrom": [[0.0, 5.448, 0.0], [-11.009, -2.724, 0.0], [2.499, 2.224, 35.203]], "species": ["Ga", "Ga", "Ga", "Ga", "Ga", "Ga", "Ga", "Ga", "Sc", "Sc", "Sc", "Sc", "N", "N", "N", "N", "N", "N", "N", "Ga", "Ga", "Ga", "Ga", "Ga", "Ga", "Ga", "N", "N", "N", "N", "N", "N", "N", "Al", "Al", "Al", "Al", "Al", "Al", "Al", "N", "N", "N", "N", "N", "N", "N", "Ga", "Ga", "Ga", "Ga", "Ga", "Ga", "Ga", "N", "N", "N", "N", "N", "N", "N", "Al", "Al", "Al", "Al", "Al", "Al", "Al", "N", "N", "N", "N", "N", "N", "N", "Ga", "Ga", "Ga", "Ga", "Ga", "Ga", "Ga", "N", "N", "N", "N", "N", "N", "N", "Al", "Al", "Al", "Al", "Al", "Al", "Al", "N", "N", "N", "N", "N", "N", "N", "Ga", "Ga", "Ga", "Ga", "Ga", "Ga", "Ga", "Al", "Al", "N", "N", "N", "N", "N", "N", "N", "Al", "Al", "Al", "Al", "Al", "Ga", "N", "N", "N", "Ga", "N", "N", "Ga", "Ga", "N", "N", "Ga", "Ga", "Sc", "Sc", "Sc", "Ga", "Ga", "Ga", "Ga", "Ga", "Ga", "Ga", "Ga", "Sc", "Sc", "Sc", "Sc", "Ga", "Ga", "Ga", "Ga", "Ga", "Ga", "Ga", "Ga", "Sc", "Sc", "Sc", "Sc"], "cartesian_positions_angstrom": [[-6.855, -0.29, -14.767], [-9.041, -2.065, -14.778], [-1.355, 3.642, -14.734], [-3.626, 2.07, -14.575], [-2.015, 0.405, -13.567], [-10.874, -0.77, -13.551], [-5.55, 3.455, -13.516], [-7.654, 1.755, -13.425], [-10.602, 2.018, -12.537], [-5.139, 0.775, -12.308], [-8.244, -0.829, -12.194], [-3.044, 3.583, -11.973], [-4.643, 2.614, -10.621], [-6.325, 0.031, -10.584], [-3.237, -0.142, -10.585], [-1.636, 2.734, -10.574], [-10.983, 2.688, -10.542], [-9.352, 0.049, -10.524], [-7.882, 2.913, -10.472], [-10.994, -0.884, -10.033], [-6.35, 1.894, -9.923], [-4.811, -0.993, -9.847], [-3.126, 1.676, -9.851], [-9.369, 1.87, -9.835], [-1.538, 4.542, -9.836], [-7.841, -0.825, -9.634], [0.003, 1.824, -7.962], [-6.296, 1.822, -7.917], [-4.741, -0.935, -7.893], [-3.142, 1.777, -7.9], [-1.576, 4.541, -7.895], [-9.425, 1.83, -7.869], [-7.856, -0.873, -7.755], [-1.561, 2.707, -7.356], [-11.004, -2.7, -7.345], [-4.718, 2.699, -7.33], [-3.152, -0.028, -7.318], [-9.474, 0.02, -7.302], [-7.858, 2.723, -7.289], [-6.272, 0.026, -7.277], [-9.452, 0.006, -5.412], [-6.279, 0.008, -5.4], [-7.858, 2.723, -5.404], [-3.148, -0.009, -5.43], [-4.715, 2.719, -5.436], [-0.006, 0.007, -5.441], [-1.575, 2.719, -5.45], [-11.018, -0.909, -4.758], [-7.869, -0.9, -4.761], [-9.444, 1.824, -4.758], [-4.713, -0.916, -4.754], [-6.284, 1.822, -4.746], [-1.569, 4.533, -4.77], [-3.142, 1.811, -4.767], [-11.009, -0.908, -2.798], [-7.864, -0.908, -2.798], [-9.436, 1.816, -2.798], [-4.718, -0.908, -2.798], [-6.291, 1.816, -2.798], [-1.573, 4.54, -2.798], [-3.145, 1.816, -2.798], [-9.436, 0.0, -2.226], [-6.291, 0.0, -2.226], [-7.864, 2.724, -2.226], [-3.145, 0.0, -2.226], [-4.718, 2.724, -2.226], [0.0, 0.0, -2.226], [-1.573, 2.724, -2.226], [-9.436, 0.0, -0.334], [-6.291, 0.0, -0.334], [-7.864, 2.724, -0.334], [-3.145, 0.0, -0.334], [-4.718, 2.724, -0.334], [0.0, 0.0, -0.334], [-1.573, 2.724, -0.334], [-11.009, -0.908, 0.334], [-7.864, -0.908, 0.334], [-9.436, 1.816, 0.334], [-4.718, -0.908, 0.334], [-6.291, 1.816, 0.334], [-1.573, 4.54, 0.334], [-3.145, 1.816, 0.334], [-11.009, -0.908, 2.3], [-7.864, -0.908, 2.3], [-9.436, 1.816, 2.3], [-4.718, -0.908, 2.3], [-6.291, 1.816, 2.3], [-1.573, 4.54, 2.3], [-3.145, 1.816, 2.3], [-9.436, 0.0, 2.872], [-6.291, 0.0, 2.872], [-7.864, 2.724, 2.872], [-3.145, 0.0, 2.872], [-4.718, 2.724, 2.872], [0.0, 0.0, 2.872], [-1.573, 2.724, 2.872], [-9.446, 0.008, 4.758], [-6.288, -0.006, 4.764], [-7.878, 2.728, 4.758], [-3.138, -0.001, 4.762], [-4.701, 2.724, 4.754], [-0.002, 0.004, 4.776], [-1.57, 2.724, 4.775], [-11.004, -0.903, 5.45], [-7.882, -0.901, 5.416], [-9.443, 1.812, 5.447], [-4.703, -0.912, 5.425], [-6.288, 1.831, 5.386], [-1.573, 4.54, 5.449], [-3.139, 1.805, 5.442], [-3.139, -0.023, 8.022], [-9.436, 0.016, 8.043], [-6.286, 1.844, 7.316], [-7.89, -0.888, 7.37], [-3.145, 1.784, 7.408], [-1.572, 4.534, 7.42], [-9.436, 1.817, 7.421], [-4.704, -0.915, 7.388], [-10.992, -0.896, 7.42], [-6.299, 0.032, 7.85], [-4.72, 2.704, 7.958], [-7.842, 2.739, 7.929], [-1.576, 2.705, 7.983], [-0.003, 5.462, 7.986], [-4.881, -0.913, 10.395], [-6.316, 0.086, 9.68], [-7.812, 2.775, 9.794], [-4.716, 2.689, 9.846], [-11.072, -0.904, 10.702], [-1.588, 2.673, 9.853], [-0.02, 5.488, 9.874], [-7.758, -0.888, 10.482], [-9.405, 2.007, 10.552], [-9.421, 0.062, 10.032], [-3.147, -0.06, 9.982], [-3.15, 1.808, 10.629], [-1.491, 4.465, 10.598], [-6.303, 1.793, 10.825], [-3.494, -0.848, 12.63], [-9.224, 0.117, 12.576], [-6.424, -0.681, 12.804], [-9.156, 2.818, 13.005], [-0.932, 3.582, 13.025], [-3.157, 1.878, 13.197], [-5.249, 3.038, 14.271], [-7.331, 1.395, 14.213], [-10.842, -1.066, 14.457], [-1.865, 0.145, 14.559], [-4.787, 0.35, 15.401], [-10.276, 1.605, 15.43], [-2.605, 3.081, 15.789], [-8.139, -1.1, 15.733], [-2.25, 0.352, 16.974], [-7.726, 1.631, 16.747], [-0.045, 1.987, 16.95], [-5.499, 3.346, 16.761], [-6.311, -0.009, 17.938], [-0.818, 4.122, 18.12], [-4.109, 1.703, 17.98], [-9.55, -2.45, 17.96], [-3.728, 4.419, 19.008], [-9.164, 0.26, 18.941], [-1.471, 1.588, 19.561], [-6.973, 2.905, 19.39]]}}], "notes_on_the_results": {"notes": ["in 2 of its 4 cells the two crystals have mixed, so the interface isn't abrupt: the barrier there is that of the mixed layer found, and not of the contact's own crystal and face, and the interface energy includes the heat of that reaction, as far as this thin cell and short search let it go", "the search could add or remove atoms at the chemical potentials given, as if from a reservoir, and the interface energy includes what that gained; had the two crystals been their only source, with pure elements left over or the alloy's proportions shifted, the same cells would give 1.19 J/m², or less if those elements reacted in turn"]}, "run_times": ["structure search with the learned potential PET-MAD, 5 runs (124 to 200 atoms): 509 to 824 s each on 16 vCPUs (AMD EPYC, Intel Xeon).", "r²SCAN relaxation in our DFT code, 4 runs (124 to 165 atoms): 222 to 839 s each on 16 vCPUs (AMD EPYC).", "r²SCAN single point in our DFT code (165 atoms): 510 s on 16 vCPUs (AMD EPYC).", "r²SCAN single point in our DFT code, 3 runs (124 to 164 atoms): 130 to 244 s each on 16 vCPUs (AMD EPYC, Intel Xeon)."]}